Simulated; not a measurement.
{"formula": "Cu2GeTeSe2", "space_group": "Imm2", "property": "optical response and colour of a metal", "method": {"name": "r²SCAN", "program": "dft", "known_error": "In our tests on 21 metals, its reflectance near 633 nm missed the measured one by 4 percentage points in the median, but by 19 to 28 in copper, TiN and AuAl₂, and in an earlier test by 38 in VN."}, "notes": ["The spectrum is that of independent particles, without local fields or spin–orbit coupling. The free electrons' damping isn't calculated, but taken as 0.1 eV. The transitions between bands are smeared by 0.1 eV, and their lifetimes, which would smooth peaks and dips, are left out.", "A reflectance is a flat surface's at normal incidence, and the colour is that of its mirror reflection in daylight. They and ε are means over polarisations. The film is free-standing and has that mean ε, and the sunlight is AM1.5G. The sphere is far smaller than the wavelength, and a value for a range is a mean over photon energy. The dip is the lowest clear local minimum from 390 to 750 nm, and its place is only rough.", "r²SCAN puts the filled d bands of Cu too high, so any transitions from them begin too low, in a true metal by some tenths of an eV.", "The remaining notes are on the crystal's structure and ground state.", "r²SCAN puts Cu's and Ag's filled d levels too high, so such a compound's gap is typically 0.6 to 1.1 eV too narrow, and can close."], "caution": "Some of these results are doubtful; see the notes after them.", "values": {"unscreened_plasma_energy_of_free_electrons_eV": null, "polarisation_of_plasmon_and_onset": "none, as they are those of the mean ε", "lowest_plasmon_eV": null, "interband_onset_eV": null, "reflectance_percent": {"450 nm": 33, "550 nm": 33, "633 nm": 29, "650 nm": 29}, "permittivity_at_633_nm": {"ε1": 8.4, "ε2": 6.0}, "dip_in_reflectance": {"wavelength_nm": 660, "reflectance_percent": 29}, "interband_ε2": {"0.5 eV": 4.9, "0.75 eV": 5.7, "1 eV": 6.9, "1.25 eV": 13, "1.5 eV": 12, "2 eV": 6.1, "3 eV": 9.8, "5 eV": 6.8}, "colour_CIELAB": {"L*": 63, "a*": -2, "b*": -2, "C*": 2}, "sunlight_absorbed_by_an_opaque_piece_percent": 64, "daylight_through_a_10_nm_film_percent": 47, "width_of_hyperbolic_range_eV": 0.0, "absorption_of_a_small_sphere_in_water_um2_per_um3": {"400 to 700 nm": 10, "700 to 1350 nm": 5.1}, "mean_interband_ε2_from_800_to_2500_nm": 8.7}, "structure": {"cell": {"a": 4.068, "b": 11.94, "c": 5.729}, "sites": [["Cu", "4d", 0, 0.3241, 0], ["Ge", "2a", 0, 0, 0.0609], ["Te", "2b", 0, 0.5, 0.2599], ["Se", "4d", 0, 0.1717, 0.2751]], "relaxed_in": "r²SCAN", "starting_structure": "a calculated one from the Open Quantum Materials Database"}, "ground_state": {"method": "r²SCAN", "program": "dft", "energy_above_hull_meV_per_atom": 11, "magnetic_order": "none"}, "notes_on_the_results": {"notes": ["In this method it is a semimetal, whose few free carriers depend on how the Fermi level is smeared. Their plasma energy comes out about 0.4 eV (0.6 along a, 0.3 along b and 0.4 along c), which is too rough to count as a value, and the plasmon gets none either.", "Up to 8 eV, the mean ε₂ of the transitions between bands has local peaks of 14 at 1.4 eV, 9.8 at 3.0 eV, 10 at 4.0 eV and 8.5 at 6.4 eV. It is already over 1 at 0.3 eV, the lowest energy that is looked at, so no onset is given.", "At 633 nm, depending on the polarisation, it reflects 25% along a, 35% along b and 29% along c, a contrast of 9 points by the unrounded values.", "Between 0.5 and 5 eV, a small sphere of it in water absorbs with its most prominent peak at 4.96 eV, where its cross-section for each volume is 53 μm² per μm³ and ε is 0.32 + 5.9i for the polarisation that absorbs most. The sphere's plasmon needs ε₁ near −3.5 and a small ε₂.", "From 6.46 eV to 6.97 eV, ε₁ is negative for one polarisation and positive for another, and that is the widest of several such stretches. But to count as hyperbolic it has to be larger in size than ε₂ in both, and no such range is 0.05 eV wide. Within that stretch it comes nearest at 6.81 eV, where ε is −0.88 + 7.0i along a, 1.4 + 8.7i along b and −1.2 + 7.7i along c."]}, "run_times": {"this_property": ["r²SCAN single point with independent-particle optics (6 atoms, 432 k-points, 40 empty bands): 37 min on 4 vCPUs (AMD EPYC)."]}}